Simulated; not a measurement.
{"formula": "Sr2CaP4", "space_group": "Fdd2", "property": "Seebeck coefficient against doping and temperature", "of": {"carriers": "electrons"}, "method": {"name": "Boltzmann equation at a constant relaxation time, on HSE06's bands with spin–orbit coupling, as our own script fitted them to its levels and r²SCAN's", "program": "The DFT code and BoltzTraP2 26.3.1", "known_error": "In our only tests with gaps over 1 eV in r²SCAN, on three oxides and TiCoSb, whose gaps reach 2.2 eV, it fell short of all 14 measured coefficients, typically by a third. Our checks add no k-points between the lines that a note describes, so a value can occasionally be off by several times what they show, above all where many bands cross near an edge, as in a supercell."}, "notes": ["Each mass is that of one parabolic band with as many electrons and the same conductivity or Seebeck coefficient.", "The values without an axis are for grains of all orientations side by side.", "While one sign of carrier conducts, the coefficient depends on how the relaxation time changes with energy, and not on its length. The second set of values has scattering in proportion to the density of states, which in doped crystals missed measurements by more, nearly always falling short, and sometimes had the wrong sign.", "The highest power factor is sought among the dopings of 10¹⁷ to 10²¹ per cm³ that give the coefficient the carriers' own sign, and leave the Fermi level within 0.5 eV of the gap.", "Doping only moves the Fermi level in the static crystal's bands, which is crude at 10²¹ per cm³. Phonon drag and polarons are left out, and whether the crystal can be so doped or so heated isn't calculated."], "caution": "The crystal's structure or ground state is in some doubt; see the notes after the results.", "values": {"net_doping_per_cm3": [1e+18, 1e+19, 1e+20, 1e+21], "seebeck_coefficient_microvolt_per_K": {"300 K": [-506, -314, -148, -48], "600 K": [-623, -426, -238, -90], "900 K": [-683, -486, -292, -119]}, "seebeck_coefficient_with_scattering_by_density_of_states_microvolt_per_K": {"300 K": [-399, -211, -77, -17], "600 K": [-525, -330, -151, -39], "900 K": [-597, -400, -210, -66]}, "seebeck_coefficient_by_axis_microvolt_per_K": {"a": {"300 K": [-500, -318, -209, -36], "600 K": [-664, -467, -277, -83], "900 K": [-705, -510, -312, -120]}, "b": {"300 K": [-512, -320, -152, -54], "600 K": [-630, -433, -245, -94], "900 K": [-689, -491, -297, -120]}, "c": {"300 K": [-501, -308, -138, -45], "600 K": [-610, -413, -225, -85], "900 K": [-673, -476, -282, -118]}}, "conductivity_over_relaxation_time_1e18_per_ohm_m_s": {"300 K": [0.053, 0.52, 4.8, 32], "600 K": [0.042, 0.42, 4.0, 29], "900 K": [0.035, 0.34, 3.3, 26]}, "conductivity_over_relaxation_time_by_axis_1e18_per_ohm_m_s": {"a": {"300 K": [0.0084, 0.079, 0.71, 9.9], "600 K": [0.0085, 0.085, 0.87, 8.3], "900 K": [0.0082, 0.082, 0.82, 7.2]}, "b": {"300 K": [0.07, 0.69, 6.5, 47], "600 K": [0.059, 0.58, 5.6, 44], "900 K": [0.05, 0.5, 4.8, 40]}, "c": {"300 K": [0.08, 0.79, 7.0, 38], "600 K": [0.059, 0.59, 5.5, 36], "900 K": [0.046, 0.46, 4.4, 33]}}, "undoped_seebeck_coefficient_microvolt_per_K": {"900 K": -443}, "undoped_seebeck_coefficient_with_scattering_by_density_of_states_microvolt_per_K": {"900 K": -730}, "undoped_seebeck_coefficient_by_axis_microvolt_per_K": {"a": {"900 K": 246}, "b": {"900 K": -666}, "c": {"900 K": -456}}, "undoped_conductivity_over_relaxation_time_1e18_per_ohm_m_s": {"900 K": 0.0013}, "undoped_conductivity_over_relaxation_time_by_axis_1e18_per_ohm_m_s": {"a": {"900 K": 0.00058}, "b": {"900 K": 0.0017}, "c": {"900 K": 0.0018}}, "undoped_carriers_of_each_sign_per_cm3": {"900 K": 2.9e+16}, "fermi_level_above_the_conduction_band_bottom_eV": {"300 K": [-0.08, -0.01, 0.07, 0.23], "600 K": [-0.23, -0.11, 0.02, 0.21], "900 K": [-0.41, -0.23, -0.05, 0.19]}, "conductivity_mass_in_electron_masses": {"300 K": [0.53, 0.54, 0.59, 0.89], "600 K": [0.67, 0.67, 0.71, 0.96], "900 K": [0.81, 0.82, 0.84, 1.1]}, "seebeck_mass_in_electron_masses": {"300 K": [1.1, 1.1, 1.3, 1.6], "600 K": [1.4, 1.4, 1.4, 1.6], "900 K": [1.5, 1.5, 1.5, 1.5]}, "highest_power_factor_over_relaxation_time_1e10_W_per_m_K2_s": {"300 K": 11, "600 K": 28, "900 K": 42}, "doping_at_that_power_factor_per_cm3": {"300 K": 2e+20, "600 K": 4e+20, "900 K": 5e+20}, "seebeck_coefficient_at_that_power_factor_microvolt_per_K": {"300 K": -115, "600 K": -144, "900 K": -164}, "gap_of_these_bands_eV": 1.5}, "structure": {"cell": {"a": 14.197, "b": 17.255, "c": 5.632}, "sites": [["Sr", "16b", 0.0023, 0.1688, 0], ["Ca", "8a", 0, 0, 0.4885], ["P", "16b", 0.0799, 0.4991, 0.4914], ["P", "16b", 0.0958, 0.1724, 0.5006]], "relaxed_in": "r²SCAN+rVV10", "starting_structure": "a calculated one, made by putting other elements into a structure from the Materials Project or the Crystallography Open Database and relaxing it with the learned potential PET-OMat"}, "ground_state": {"method": "r²SCAN+rVV10", "program": "dft", "energy_above_hull_meV_per_atom": 14, "magnetic_order": "none"}, "notes_on_the_results": {"notes": ["The bands are r²SCAN's, corrected by a fit to HSE06's own levels at 40 k-points. Near the edges the fit misses a point that is left out of it by about 5 meV, on average.", "The bands have a gap of 1.50 eV, against a gap of 1.10 eV in r²SCAN with spin–orbit coupling.", "Within 0.3 eV of their bottom, the conduction bands have minima at Γ (one valley), at the zone-boundary point k = (1, 0, 0) (one valley, 0.06 eV higher) and at Γ (one valley, 0.11 eV higher). Here k is in the reciprocal axes of the conventional cell. Valleys with a barrier of under 15 meV between them count as one. Where two bands cross, the interpolation can make the crossing look like a valley.", "The sums count the calculated bands' states within 1.2 eV of the band edges, with BoltzTraP2's limit on the Fermi function's argument (fd._FD_XMAX) set to 60. For the second set, our script finds the mean squared velocity at each energy in bins of 0.005 meV, on up to eight randomly shifted k-meshes.", "BoltzTraP2 interpolated the bands from 910 k-points that symmetry leaves distinct, and misses further points near the edges by about 1 meV. The crystal's lattice planes lie up to 8.6 Å apart, so each k-point near a band edge was put on a line of 16 across the zone, at right angles to those planes. As a check, the sums were repeated with lines of half as many, and with a Fourier series that is smoother from one line to the next, each time with other random shifts. That changes the given tables of Seebeck coefficients and conductivities by 3% or less, with a coefficient's size taken as at least 86 μV/K and at most 500.", "The undoped values hang on the gap, and the coefficient above all on the assumption that electrons and holes have the same relaxation time. At 900 K they hold only for a perfect crystal, since a real one's defects can outnumber so few carriers. At 300 and 600 K so few carriers cross the gap that they aren't given.", "The remaining notes are on the crystal's structure and ground state.", "At its size, the gap in r²SCAN+rVV10 is typically 20 to 40% too narrow, by our tests, and can be under half the real one."]}, "run_times": {"this_property": ["r²SCAN single point, 2 runs (14 atoms): 10 s (24 k-points) and 30 s (160 k-points) on 4 vCPUs (AMD EPYC).", "r²SCAN single point with band energies (14 atoms, 24 k-points, bands at 45 k-points): 11 s on 16 vCPUs (AMD EPYC).", "r²SCAN single point with band energies (14 atoms, 24 k-points, bands at 11 k-points): 19 s on 4 vCPUs (AMD EPYC).", "r²SCAN+SOC single point with band energies, 7 runs (14 atoms, 24 k-points): from 13 s (bands at 4 k-points) to 88 s (bands at 95 k-points) on 16 vCPUs (Intel Xeon), summing to 5.5 min.", "Gaussian-process model of a hybrid's correction to the bands, 3 runs: 3 to 4 s each on 4 vCPUs (Intel Xeon), summing to 10 s.", "HSE06+SOC single point with band energies, 2 runs (14 atoms, 12 k-points, light settings): 3.7 min (bands at 19 k-points) and 5.3 min (bands at 15 k-points) on 16 vCPUs (Intel Xeon).", "r²SCAN+SOC single point with band energies, 5 runs (14 atoms, 24 k-points): from 78 s (bands at 119 k-points) to 1.8 min (bands at 120 k-points) on 16 vCPUs (Intel Xeon), summing to 8.0 min.", "BoltzTraP2, band interpolation and Boltzmann transport, 3 runs (14 atoms, 20 bands): from 24 s (910 irreducible k-points) to 25 s (707 irreducible k-points) on 4 vCPUs (AMD EPYC), summing to 73 s.", "BoltzTraP2, band interpolation and search for valleys (14 atoms, 20 bands, 318 irreducible k-points): 6 s on 4 vCPUs (AMD EPYC).", "Together these used 6.2 vCPU-hours."]}}